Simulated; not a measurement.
{"formula": "Mg7Zr", "space_group": "I4/mmm", "property": "surface energy and work function", "of": {"face": "(1 0 1)", "termination": "half a plane of Mg, with Mg at 0.54 Å, Mg at 1.12 Å, Mg at 1.65 Å and Zr at 2.19 Å beneath it as cut"}, "method": {"name": "r²SCAN on a slab", "program": "dft", "known_error": "In our r²SCAN tests on four faces of Fe and Ni, work functions were 0.25 to 1.0 eV too low, and Fe's mean surface energy matched measurement; other magnets' are untested."}, "notes": ["The slab was started in the crystal's magnetic order, and no other was tried at the face.", "The surface stress is rough: in our test on one face of a metal, it went from 0.8 to 1.9 N/m with the mesh and the thickness.", "The moments are sizes, for each element's outermost atoms, however deep those lie. Each is within a sphere whose radius is about 0.4 of its atom's shortest bond, so a change in that bond at the face changes the value by that alone.", "The cut leaves half of one plane on each side, and a face that ends in a whole plane can have very different values.", "The cut breaks 34.4 Mg–Mg (3.08 to 3.23 Å) and 9.8 Mg–Zr (3.13 to 3.20 Å) bonds per nm², for the two new faces together.", "The slab is bare and stoichiometric. A learned potential (PET-OMat) chose its cut and starting positions, from which r²SCAN relaxed it. A reconstruction may have been missed, and no other thickness was tried."], "caution": "The crystal's structure or ground state is in some doubt; see the notes after the results.", "values": {"surface_energy_J_per_m2": 1.07, "work_function_eV": 3.7, "tensile_surface_stress_averaged_over_directions_N_per_m": 0.3, "outer_atoms_move_out_from_slab_middle_A": {"Mg": -0.22}, "moment_within_spheres_of_topmost_atoms_μB": {"Zr": 0.69}, "their_moment_within_spheres_in_the_crystal_μB": {"Zr": 0.42}}, "structure": {"cell": {"a": 4.528, "c": 17.384}, "sites": [["Mg", "2a", 0, 0, 0], ["Mg", "4e", 0, 0, 0.2562], ["Mg", "8g", 0, 0.5, 0.1239], ["Zr", "2b", 0, 0, 0.5]], "relaxed_in": "r²SCAN", "starting_structure": "a calculated one from the Alexandria database", "slab": {"atoms": 64, "thickness_A": 17.5, "surface_cell": {"a": 9.05, "b": 9.26, "gamma": 75.9}}}, "ground_state": {"method": "r²SCAN", "program": "dft", "energy_above_hull_meV_per_atom": 17, "magnetic_order": "antiferromagnetic"}, "notes_on_the_results": {"notes": ["Another cut of this face gives 1.07 J/m², as the mean of its two sides.", "The remaining notes are on the crystal's structure and ground state.", "Learned potentials relaxed some other structures of this formula and put them higher, and DFT didn't calculate them, so one may still be lower.", "Only some starts reach its moments, and DFT often gives such a metal moments that the real one lacks, so this one's may not be real."]}, "run_times": {"this_property": ["The learned potential PET-OMat, first guess at the structure, which DFT may not use (16 atoms): 30 s on 4 vCPUs (AMD EPYC).", "The learned potential PET-OMat, screening and relaxations of candidate slabs, 4 runs: from 51 s (at most 96 atoms, 1 face) to 2.7 min (at most 96 atoms, 12 faces) on 16 vCPUs, summing to 6.6 min.", "r²SCAN relaxation in a fixed cell, 5 runs (spin-polarised, cell with vacuum): from 1.8 min (32 atoms, 32 k-points, 3 steps) to 4.6 min (32 atoms, 32 k-points, 4 steps) on 16 vCPUs, summing to 17 min.", "r²SCAN single point, 10 runs (spin-polarised): from 57 s (16 atoms, 576 k-points) to 8.4 min (64 atoms, 36 k-points, cell with vacuum) on 16 vCPUs, summing to 32 min.", "Together these used 15 vCPU-hours.", "These runs were for 5 cuts of its faces together."]}}